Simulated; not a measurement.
{"formula": "TiCr2Ni9", "space_group": "P4/mmm", "property": "magnetic ground state among collinear orders", "method": {"name": "r²SCAN", "program": "dft", "known_error": "On metals of V to Ni other than oxides and halides in our tests, it told rightly whether a magnet has a net moment or is an antiferromagnet in 82 of 96, made strong magnets' net moments 14% too large on average, and gave moments to 13 of 22 that have no magnetic order. Its competing phases and elements may have used any of our builds. Put on one zero, their energies agreed within 0.13 meV per atom in nine of ten, but about one magnetic run in fifty ended in another state."}, "notes": ["The moments are spins alone, and a site's is that within a sphere whose radius is about 0.4 of its atom's shortest bond.", "A label such as Ni1 counts that element's sites, in the structure's order.", "The polarisation is averaged over about 0.1 eV.", "Moments that are too large can reverse the polarisation's sign, as they do in iron.", "r²SCAN puts the magnetic metals Cr, Fe and Co too low in energy beside many of their compounds, so one that has been made can seem unstable, most of all where that element is among its competing phases.", "In our tests r²SCAN made most magnetic metals' net moments too large, a few by over half. A weak moment can be several times too large, and even a large one may not be real."], "caution": "Some of these results are doubtful; see the notes after them.", "structure": {"cell": {"a": 3.543, "c": 10.643}, "sites": [["Ti", "1a", 0, 0, 0], ["Cr", "2g", 0, 0, 0.3364], ["Ni", "1c", 0.5, 0.5, 0], ["Ni", "2e", 0, 0.5, 0.5], ["Ni", "2h", 0.5, 0.5, 0.3336], ["Ni", "4i", 0, 0.5, 0.1684]], "relaxed_in": "r²SCAN", "starting_structure": "a calculated one from the Alexandria database"}, "values": {"magnetic_order": "ferromagnetic", "kind_of_order_is_decided_in_this_method": true, "net_moment_μB_per_formula_unit": 4.61, "magnetisation_T": 0.4, "site_moments_μB": {"Cr": 2.61, "Ni1": -0.08, "Ni2": -0.2, "Ni3": -0.14, "Ni4": -0.07}, "spin_polarisation_at_fermi_level_percent": 82, "list_of_orders": [{"order": "parallel spins", "energy_meV_per_magnetic_atom": 0}, {"order": "spins opposed in none of the Cr–Cr pairs at 3.48 Å, none at 3.54 Å and all at 7.16 Å", "energy_meV_per_magnetic_atom": 5.4}, {"order": "spins opposed in all of the Cr–Cr pairs at 3.48 Å, all at 3.54 Å and none at 7.16 Å", "energy_meV_per_magnetic_atom": 33}, {"order": "spins opposed in all of the Cr–Cr pairs at 3.48 Å, all at 3.54 Å and all at 7.16 Å", "energy_meV_per_magnetic_atom": 35}]}, "ground_state": {"method": "r²SCAN", "program": "dft", "energy_above_hull_meV_per_atom": 25}, "notes_on_the_results": {"notes": ["By their coarse meshes of k-points, the list's energies can be several meV off.", "This is the lowest state found from 14 collinear starts. The list's distances and energies, per Cr, are from rougher runs with fewer k-points, on the structure relaxed from parallel spins. With the two compared states relaxed and with the full k-points, the best other state lies 6.5 meV per Cr higher. The list leaves out further states, from +70 up."]}}